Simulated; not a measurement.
{"formula": "Ta2Co2Pd", "space_group": "P4/mbm", "property": "electric field gradients and quadrupole couplings", "method": {"name": "r²SCAN", "program": "our DFT code", "known_error": "In our tests on 74 crystals, none a known magnet or with a U, 83 quadrupole couplings lay typically 10% from the measured ones, but small ones can be far off, and in four salts with nearly degenerate d orbitals Fe's Mössbauer splittings were mostly 1.6 to 3 times too large."}, "notes": ["The gradients are for atoms at rest. Vzz is the tensor's principal value of largest size. A coupling is the size of eQVzz/h, for the isotope's tabulated quadrupole moment Q (Stone, IAEA, INDC(NDS)-0833, 2021).", "Spin–orbit coupling is left out, which can move the gradients at and beside Ta. In our tests it moved some heavy elements' by next to nothing, and Bi's in Bi₂Se₃ by over half.", "The gradient at Pd is what is left of large parts that cancel. In our repeats of gradients over 0.3 × 10²¹ V/m² that passed our other checks, our DFT code's and VASP's sizes differed by over a quarter at 3 of 36 sites of Pd and 12 of 55 of Pt.", "The gradients are those of the magnetic state, whose order, uneven filling of the orbitals or slight distortion can give a site a gradient or an asymmetry that the structure's symmetry forbids. Where it makes a site's atoms differ, the largest is given. An NQR line leaves out the hyperfine field of that order, which would split it.", "The remaining notes are on the crystal's structure and ground state.", "r²SCAN puts the magnetic metals Cr, Fe and Co too low in energy beside many of their compounds, so one that has been made can seem unstable, most of all where that element is among its competing phases.", "r²SCAN can give a metal moments that are too large, or that the real one lacks, and can choose the wrong order."], "caution": "Some of these results are doubtful; see the notes after them.", "values": {"sites": {"Ta": {"Vzz_1e21_V_per_m2": 14.4, "asymmetry": 0.44, "isotope": "181Ta", "quadrupole_coupling_size_MHz": 1102, "highest_NQR_line_MHz": 231}, "Co": {"Vzz_1e21_V_per_m2": 8.01, "asymmetry": 0.05, "Vzz_axis": "along c", "isotope": "59Co", "quadrupole_coupling_size_MHz": 81.4, "highest_NQR_line_MHz": 17.4}, "Pd": {"Vzz_1e21_V_per_m2": 5.86, "asymmetry": 0.0, "isotope": "105Pd", "quadrupole_coupling_size_MHz": 93.5, "highest_NQR_line_MHz": 28.0}}}, "structure": {"cell": {"a": 6.896, "c": 2.976}, "sites": [["Ta", "4g", 0.169, 0.669, 0], ["Co", "4h", 0.3698, 0.8698, 0.5], ["Pd", "2b", 0, 0, 0.5]], "relaxed_in": "r²SCAN", "starting_structure": "a calculated one from the Alexandria database"}, "ground_state": {"method": "r²SCAN", "program": "our DFT code", "energy_above_hull_meV_per_atom": 57, "magnetic_order": "antiferromagnetic"}, "notes_on_the_results": {"notes": ["By Löwdin's projections, Co's d orbitals hold 7.87 electrons, and dxy + dx²−y² − (dxz + dyz)/2 − dz² is +0.13, with z along the axis of Vzz. These counts move charge from anions to cations, so they compare only between sites with like neighbours, and to about 0.03 electron. A positive imbalance makes Vzz more positive, but uneven p orbitals, which aren't counted, often outweigh it.", "At Ta and Pd, a coarser mesh of k-points may change the gradient by up to a quarter, or by 0.04 × 10²¹ V/m² where it is small."]}, "run_times": {"this_property": ["Our DFT code, r²SCAN single point with electric field gradients, 2 runs (10 atoms, spin-polarised): 1.8 min (1,300 k-points) and 3.2 min (2,754 k-points) on 16 vCPUs (AMD EPYC).", "Our DFT code, r²SCAN single point (10 atoms, 600 k-points, spin-polarised): 76 s on 16 vCPUs (AMD EPYC).", "Together these used 1.7 vCPU-hours."]}}